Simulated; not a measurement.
{"formula": "K2U3O8(TeO3)2", "space_group": "P-1", "property": "elastic stiffness", "method": {"name": "r²SCAN, from the stresses under strains of about 1% with the atoms relaxed, at 0 K", "program": "dft", "known_error": "In our tests of r²SCAN on semiconductors and insulators without moments, the bulk modulus was typically 6% from the measured one (167 crystals), and the shear modulus 4%, mostly too high (57)."}, "notes": ["The constants are the independent ones, in Voigt's notation, with x along a and y in the plane of a and b.", "The first three moduli are a polycrystal's, as Hill's means of Reuss's and Voigt's bounds, and they give the sound speeds and the Debye temperature. The hydrostatic bulk modulus is a single crystal's, in the limit of zero pressure. The minimum conductivity is Cahill's estimate of what vibrations alone would carry in the same solid fully disordered, at high temperature, and isn't the crystal's.", "An elastically stable crystal can still have unstable vibrations.", "The values leave out spin–orbit coupling.", "The remaining notes are on the crystal's structure and ground state.", "Where empty 5f levels set the gap, that in r²SCAN can be far narrower than a hybrid functional's, and we haven't tested it against measurement.", "With spin–orbit coupling a gap in r²SCAN is usually too narrow, so it needn't be nearer the real one than the gap without."], "caution": "Some of these results are doubtful; see the notes after them.", "structure": {"cell": {"a": 6.918, "b": 7.005, "c": 7.995, "alpha": 101.92, "beta": 104.01, "gamma": 99.18}, "sites": [["K", "2i", 0.3973, 0.704, 0.8398], ["U", "1a", 0, 0, 0], ["U", "2i", 0.1673, 0.6015, 0.2377], ["Te", "2i", 0.3168, 0.1616, 0.4863], ["O", "2i", 0.0095, 0.681, 0.9758], ["O", "2i", 0.0513, 0.3971, 0.675], ["O", "2i", 0.1908, 0.9606, 0.2715], ["O", "2i", 0.2344, 0.0354, 0.933], ["O", "2i", 0.2637, 0.3575, 0.3646], ["O", "2i", 0.397, 0.6105, 0.1611], ["O", "2i", 0.4093, 0.8082, 0.5184]], "relaxed_in": "r²SCAN", "starting_structure": "a measured one from the Crystallography Open Database"}, "values": {"bulk_modulus_GPa": 33.7, "shear_modulus_GPa": 21.6, "young_modulus_GPa": 53.4, "poisson_ratio": 0.24, "elastically_stable": true, "elastic_constants_GPa": {"C11": 48.0, "C12": 21.9, "C13": 25.0, "C22": 130, "C23": 22.6, "C33": 51.8, "C44": 28.5, "C55": 24.4, "C66": 22.3, "C14": 3.3, "C15": 12.1, "C16": -6.0, "C24": 12.4, "C25": 11.9, "C26": -6.3, "C34": 3.5, "C35": 17.2, "C36": 6.5, "C45": 2.9, "C46": 7.4, "C56": 3.4}, "density_g_per_cm3": 5.89, "hydrostatic_bulk_modulus_GPa": 26.4, "bulk_modulus_bounds_GPa": [26.4, 41.0], "shear_modulus_bounds_GPa": [17.5, 25.7], "universal_anisotropy_index": 2.9, "bulk_over_shear_modulus": 1.56, "young_moduli_along_x_y_z_GPa": [30.2, 108, 29.6], "linear_compressibilities_along_x_y_z_per_TPa": [17.2, 4.94, 15.8], "longitudinal_sound_speed_km_per_s": 3.26, "transverse_sound_speed_km_per_s": 1.92, "mean_sound_speed_km_per_s": 2.12, "debye_temperature_K": 246, "minimum_lattice_thermal_conductivity_W_per_m_K": 0.59}, "ground_state": {"method": "r²SCAN", "program": "dft", "energy_above_hull_meV_per_atom": 0, "magnetic_order": "none"}, "notes_on_the_results": {"notes": ["The crystal is so anisotropic that its polycrystal's moduli are only a rough guide."]}, "run_times": {"this_property": ["r²SCAN relaxation in a fixed cell for the elastic constants, 13 runs (21 atoms, 60 k-points): from 18 s (3 steps) to 37 s (7 steps) on 16 vCPUs (AMD EPYC), summing to 6.7 min."]}}